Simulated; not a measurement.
{"formula": "Er11In6Si4", "space_group": "I4/mmm", "property": "electric field gradients and quadrupole couplings", "method": {"name": "r²SCAN", "program": "our DFT code", "known_error": "In our tests on 74 crystals, 83 quadrupole couplings of various elements lay typically 10% from the measured ones, and within 25% four times in five, though small ones can be far off."}, "notes": ["The gradients are for atoms at rest. Vzz is the tensor's principal value of largest size. A coupling is the size of eQVzz/h, for the isotope's tabulated quadrupole moment Q (Stone, IAEA, INDC(NDS)-0833, 2021). A site's number counts its element's sites in the structure's order.", "Spin–orbit coupling is left out, which can move the gradients at and beside In. In our tests it moved some heavy elements' by next to nothing, and Bi's in Bi₂Se₃ by over half.", "In our tests on five metals of lanthanides with 4f in the core, each relaxed in both codes, our DFT code's and VASP's gradients at atoms other than the lanthanide and Pt differed by up to a quarter, and small ones and their asymmetries by more.", "Any hyperfine field from the 4f moments of Er is left out.", "The remaining notes are on the crystal's structure and ground state.", "Er is calculated as trivalent, with its 4f electrons held in the core, so their moment and levels are left out. Its PAW file is pslibrary's, regenerated with an added f projector that was set by agreement with VASP."], "caution": "Some of these results are doubtful; see the notes after them.", "structure": {"cell": {"a": 11.325, "c": 16.016}, "sites": [["Er", "4e", 0, 0, 0.3302], ["Er", "8h", 0.1671, 0.1671, 0], ["Er", "16n", 0, 0.2505, 0.1863], ["Er", "16n", 0, 0.3472, 0.399], ["In", "8h", 0.3713, 0.3713, 0], ["In", "16m", 0.2062, 0.2062, 0.3296], ["Si", "4d", 0, 0.5, 0.25], ["Si", "4e", 0, 0, 0.1217], ["Si", "8i", 0.3468, 0, 0]], "relaxed_in": "r²SCAN", "starting_structure": "a calculated one from the Materials Project"}, "values": {"sites": {"Er1": {"Vzz_1e21_V_per_m2": null}, "Er2": {"Vzz_1e21_V_per_m2": null}, "Er3": {"Vzz_1e21_V_per_m2": null}, "Er4": {"Vzz_1e21_V_per_m2": null}, "In1": {"Vzz_1e21_V_per_m2": 3.18, "asymmetry": 0.98, "isotope": "115In", "quadrupole_coupling_size_MHz": 59.4, "highest_NQR_line_MHz": 9.08}, "In2": {"Vzz_1e21_V_per_m2": 15.9, "asymmetry": 0.23, "Vzz_axis": "towards a neighbouring In", "isotope": "115In", "quadrupole_coupling_size_MHz": 298, "highest_NQR_line_MHz": 49.4}, "Si1": {"Vzz_1e21_V_per_m2": -0.54, "asymmetry": 0.0}, "Si2": {"Vzz_1e21_V_per_m2": 1.86, "asymmetry": 0.0}, "Si3": {"Vzz_1e21_V_per_m2": 1.2, "asymmetry": 0.33}}}, "ground_state": {"method": "r²SCAN", "program": "our DFT code", "energy_above_hull_meV_per_atom": 0, "magnetic_order_without_4f_moments": "none"}, "notes_on_the_results": {"notes": ["In 10²¹ V/m², Vzz comes out as +4.44 (asymmetry 0.00) at Er1, −19.4 (asymmetry 0.04) at Er2, +5.61 (asymmetry 0.69) at Er3 and +9.07 (asymmetry 0.12) at Er4. That isn't given as a value, since the 4f electrons are frozen as a round shell, which leaves out their own gradient.", "By Löwdin's projections, In1's p orbital along the axis of Vzz holds 0.74 electrons, and the two across it 0.80 each on average; In2's p orbital along the axis of Vzz holds 0.66 electrons, and the two across it 0.94 each on average. These counts move charge from anions to cations, so they compare only between sites with like neighbours, and to about 0.03 electron. In our tests such counts followed large changes of a gradient, but not always those of about 10%.", "At Si1, Si2 and Si3, a coarser mesh of k-points may change the gradient by up to a quarter, or by 0.04 × 10²¹ V/m² where it is small.", "Where the asymmetry is near 1, Vzz's sign and axis say little."]}, "run_times": {"this_property": ["Our DFT code, r²SCAN single point with electric field gradients, 2 runs (42 atoms): 31 s (75 k-points) and 49 s (5×5×5 k-mesh) on 16 vCPUs (Intel Xeon).", "Our DFT code, r²SCAN single point (42 atoms, 5×5×5 k-mesh): 44 s on 16 vCPUs (AMD EPYC).", "Together these used 33 vCPU-minutes."]}}